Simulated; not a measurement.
{"film": "Cu", "face": "Cu(111)", "precursor": "Cu(P(CH3)3)(acac)", "co_reactants": ["SiH4"], "abbreviations": {"Hacac": "acetylacetone (enol), C5H8O2", "acac": "acetylacetonate, C5H7O2"}, "about": "A calculated cycle of thermal atomic layer deposition (ALD), in growth on one face of the film itself, so it says nothing of nucleation on another material. Its values are calculated, and use a measurement only where they say so. The precursor and the process may never have been tried, and volatility wasn't calculated. * marks an adsorbed species, (g) a gas and (s) a solid. Formulas show which atoms are joined, and no multiple bonds.", "caveat": "In rev-vdW-DF2's tests of this slab with Cl, CO and an adatom, a finer k-mesh than the energies' moved an energy of adsorption by up to 0.02 eV (1.4%), a wider cell (where the site was the same) by 0.03 eV (2.2%), and more held layers by 0.04 eV (3.0%), where the percentages are of those energies' mean size.", "series": ["Thermal ALD on Cu(111) with SiH4, in which the metal's precursor changes", "Thermal ALD on Cu(111) from Cu(P(CH3)3)(acac), in which the co-reactant changes", "Thermal ALD from Cu(P(CH3)3)(acac) and SiH4, in which the film or its face changes"], "conditions": "Cu(P(CH3)3)(acac) at 10 Pa for 2 s, then SiH4 at 100 Pa for 10 s, each followed by 5 s in vacuum.", "method": {"slab": "The slab was cut from the crystal at rev-vdW-DF2's lattice (a = 3.608 Å), and is 6.2 Å thick, with its lowest 50% of atoms held.", "dft": "Plane-wave PAW DFT in our DFT code. Each adsorbed fragment and each step was calculated alone on a slab about 11 to 14 Å wide. Learned potentials proposed poses and paths, and rev-vdW-DF2 gave the structures and the adsorbates' harmonic vibrations. r²SCAN+rVV10, optB88-vdW and RPBE are single points on those. optB88-vdW is close kin to rev-vdW-DF2, so their agreement shows little. RPBE has no dispersion, and can leave a molecule unbound on those structures, which acts as a false barrier to its landing, so its kinetics means little for bulky precursors.", "network": "The steps were listed by rule: the loss of each ligand, the scissions of small fragments, chosen transfers of H and of ligands, and the ways to volatile products. A step outside that list may be faster. A metal complex or silane that any of our cycles doses is taken only in the pose in which it lands, even where a step makes it on the face. Some have a form that is lower by 0.2 to about 2 eV, so such a step can be far too slow. A larger ligand breaks down only by the one or two routes that a rough search with the learned potential PET-MAD found easiest, and takes H in one order. That choice matters: for one Ru precursor, adding other cycles' carbon fragments cut the growth 7 to 600 times, and the precursor's own deposition thousands of times.", "rates": "Harmonic transition-state theory, on the adsorbates' own modes less a saddle's lowest, with those under 50 cm⁻¹ raised to that, and ideal gases with their full entropy. There's no tunnelling, and equivalent paths count once. Diffusion and a molecule's landing in its adsorbed state are assumed to have no barrier. An atom joins or leaves a solid, with no barrier, as a bare adatom. On a flat face a lone one usually lies well above the solid, so the last ligand may leave more easily at a real step or island. A metal atom can also do so with one of the face's O, as at a kink, and in a further run with one halogen. Either can give etching, which may or may not be real. Where DFT's layers of a compound film's own elements, or of Al or Zn, gather into islands, atoms also pass straight between those and the solids, which can speed etching as well as growth, though a step's values are a lone adatom's. Other atoms first have to leave theirs.", "simulation": "Our own mean-field rate equations, with 15 sites a nm² and nothing fitted to measurements, ran from the clean face for up to 100 cycles. Residues can go on building up for thousands, so even a growth that isn't marked as still changing may later fall, or stop. By-products never return, one with a metal, Si or B but no C or H leaves no faster than its vapour pressure in that functional allows (where it isn't also a reactant, and the calculated solids and 100 Pa of O2 can make it up; RPBE's is often many powers of ten above the others', and can give false etching), and the face keeps its structure. In a cycle, residues stay on top and block the face, and a solid that their chemical potentials favour is only noted. The precursor was also run by itself, on the steps that all its cycles on this face share, and once more with its metal's carbides, nitrides, oxides and phosphides free to grow and one atomic layer of the film within reach. Any carbon of its own can also become graphite, with no barrier, in a third such run, and in no other. In those three its own O, and its N except on a nitride, are crowded as its other fragments are. No other solid has a surface of its own, so the model can miss the growth of an oxide that ends a real window. The cycles ended sooner only where they repeated exactly, or were very slow to integrate. Any others are marked as still changing if their deposit varied by over 5% plus 0.005 atoms a nm² in the last 30, unless they swing. A swing's mean can depend on the time steps. Si or B that nothing takes up stays adsorbed, so its dose limits itself by assumption. Bare foreign adatoms that are under 1e-20 a site name no solid, unless the face also holds islands of them, or bare carbon chains.", "crowding": "A fragment's binding weakens as in DFT's layers of it, or of one with the same two or more atoms other than H, and steeply beyond the densest, which a small cell can make too sharp for a large ligand. Any other, and NH3, is raised by the layer's spreading pressure times its van der Waals footprint, and if it's volatile by at most its binding. Any attraction in DFT's layers is left out, unless single atoms gather into islands. A gas with a calculated vapour pressure counts as volatile above 1e-4 Pa, a sharp switch that can itself start or stop the growth. Only this cycle's own layers lend their curves, so another cycle on this face may crowd the same fragment differently. A molecule that may lie on top of the layer takes almost no room, so one that evaporates slowly can pile up past a layer. A metal complex's saddle is raised as its reactants are, and any other by the mean of its two sides. There are no hydrogen bonds between unlike species, so NH3 and H2O are hindered too much. In 5678 of our rev-vdW-DF2 calculations of a fragment or a saddle in a layer of another, made after this rule was chosen, the mean rise was 0.52 eV, and 0.80 eV by this rule, whose mean error was 0.50 eV (77% of the rises' mean size). 40% of those layers were of O, CO, Cl or F, and 75% on pure metals. A full layer can jam, since a step's products need their whole size in it, which can give a false lack of growth. Growth can be very sensitive to those sizes: making one residue 7% smaller cut one cycle's a hundredfold, and giving fragments that differ only in H their own sizes, in place of one, moved some onsets by over 200 K, in several functionals alike. The model also assumes that H crowds only H, that bare metal atoms crowd only each other, that a co-reactant's own O, N, halogen, Si, B, Al or Zn species crowd only each other (but for O beside a halide or oxide precursor), and that all the rest crowd each other. In DFT's layers those groups do crowd each other. The assumption stands in for a real layer's defects and for reactions on top of it, so the groups' amounts can add up to more than a real face holds. One further run has a single group. Where a layer was calculated in two cells, and its lone fragment binds more strongly in the wider one than in the narrower, that gain is left out, as is any smaller repulsion."}, "checks_against_measurements": ["This model missed our pass mark against published processes (70% of each outcome right, and temperatures within 50 K, better than guessing their median and 75% in order). So did an earlier version, whose cases guided its changes. It ran at its own doses, on flat faces, and is fitted to no case, but wasn't built blind to any. Growth counted, self-limited or not, at any temperature that the paper tried, unless one foreign solid stayed favoured. The figures are rev-vdW-DF2's. Its new cases are too few for a pass. Of 6 processes that grew the metal, it grew it in 3, but all of those are just old cases with one more dose. In 6 that grew an oxide or a nitride, it grew no metal, but nothing else either. For 7 precursors, its temperatures of decomposition were a mean 219 K from the published ones (42% of the absolute temperature; +162 K with its sign), or 120 K (23%; +40 K) if their carbon can become graphite, against 85 K for guessing their median. Many of the published ones are only upper bounds, and one is disputed. On the old cases, which are no test of the changes, it grew the metal in 19 of the 24 that did (RPBE in 4, and rev-vdW-DF2 in 2 if every adsorbate crowds every other), and wrongly in 3 of the 11 that didn't. It was off by 78 K (16%; +58 K) in 18 lowest reported temperatures of growth, against 47 K for guessing, and by 267 K (50%; +255 K) in 8 of decomposition, or 126 K (24%; +37 K) with graphite, against 86 K. Temperatures outside 50 to 650 °C count as those ends, and without graphite 9 of the 15 precursors didn't decompose below 650 °C. Most of the processes that grew the metal burn the ligands of Ru, Rh or Ir, and none confirms the model's growth from a chloride, or of a silicide or an aluminide.", "The model also missed our pass mark on published processes for Co, Cu, Ni, Pt, W and four nitrides, with no silicide or aluminide among them. They were listed beforehand, but the model was then changed after runs on closely related cycles, and a few weren't calculated. In rev-vdW-DF2 it grew the metal in 13 of 15 that did (7 if every adsorbate crowds every other, and 4 in RPBE), though two of those were only a Cu precursor's own decomposition. The count stayed at 13 until more of nitrogen's steps were added, which made it 14, but that came after these results had been seen, so the gain is no test. It grew the metal in just 2 of 12 more that had been set aside as poorer tests. It grew a conducting nitride in 2 of 10 that did, and only from 450 °C. Of 28 that gave an oxide, another nitride or nothing, it wrongly grew the conductor in 11 (4 with that crowding), and nothing in 14. With O₂ or O₃ as the only co-reactant, all 12 processes of Co, Cu, Ni and W really gave oxides, but it gave the metal in 7. It was off by a mean 122 K (23% of the absolute temperature; +89 K with its sign) in 11 lowest reported temperatures of growth, most of all on the nitrides, against 79 K for guessing their median. In 11 temperatures of decomposition, many only bounds and none on Cu or Ni, it was off by 264 K (51%; +264 K), or 135 K (26%; +84 K) with graphite, against 66 K. Those figures count as 650 °C the 2 that didn't grow below that, and the 7 that didn't decompose (1 with graphite).", "Against the tabulated enthalpies of 26 whole reactions of 12 precursors (halides, carbonyls and RuO₄), for each molecule of precursor, the mean absolute error was 1.57 eV (47% of the mean size) in rev-vdW-DF2, 1.59 (47%) in r²SCAN+rVV10, 1.94 (57%) in optB88-vdW and 1.76 (52%) in RPBE. Every one was too far uphill in every method, so the methods' spread doesn't show this error. VASP repeated three of them in all but RPBE, and was a further 0.05 to 0.36 eV uphill (2% to 13% of the error). In rev-vdW-DF2, 93 differences between them of over 0.3 eV (5.1 on average) were 15% off, and 95% had the right sign. So rev-vdW-DF2 missed our pass mark (0.5 eV and 15%). For 3 that burn two precursors' ligands, the mean absolute error was 5.53 eV (8.9% of the mean size) in rev-vdW-DF2, 4.46 (7.1%) in r²SCAN+rVV10, 5.67 (9.1%) in optB88-vdW and 4.88 (7.8%) in RPBE. So rev-vdW-DF2 missed our pass mark (the same).", "Against 15 barriers of small molecules on Ru, Rh, Ir and NiAl, derived from measurements (three are those of functionals that match molecular beams, one of them RPBE), the mean absolute error was 0.41 eV (46% of the mean size) in rev-vdW-DF2, 0.50 (55%) in r²SCAN+rVV10, 0.35 (39%) in optB88-vdW and 0.16 (18%) in RPBE. On average rev-vdW-DF2 put the 7 from the gas 0.56 eV (77%) too low, the 5 splittings on the surface 0.29 eV (31%) too low and the 3 recombinations 0.28 eV (22%) too high. In rev-vdW-DF2, 29 differences between them of over 0.2 eV (0.87 on average) were 58% off, and 86% had the right sign. So rev-vdW-DF2 missed our pass mark (0.2 eV and 25%, with differences under 50% off and 85% right in sign). RPBE met it. Trends between faces are barely tested. No measured case had a halogen, a precursor or a large ligand, or was on Mo or a silicide.", "Against 9 binding energies of H, O and small molecules on Ru, Rh and Ir, derived from measurements, the mean absolute error was 0.33 eV (29% of the mean size) in rev-vdW-DF2, 0.49 (43%) in r²SCAN+rVV10, 0.33 (29%) in optB88-vdW and 0.29 (25%) in RPBE. In rev-vdW-DF2, all of them were too strong. RPBE's error is mostly that of NH₃ and two alkanes, which it binds too weakly or not at all. In rev-vdW-DF2, 7 differences between them of over 0.2 eV (0.61 on average) were 25% off, and 100% had the right sign. So rev-vdW-DF2 missed our pass mark (0.2 eV and 25%, with differences under 50% off and 85% right in sign). Trends between faces are barely tested. No measured case had a halogen, a precursor or a large ligand, or was on Mo or a compound."], "this_network": {"fragments": 71, "steps": {"with a saddle": 96, "with an estimated top": 2}, "layers": 16}, "how_steps_are_given": "Each functional's list is the reaction energy and the barrier (electronic, in eV), and log10 of the rate constant per second at 200, 300 and 400 °C. All are for the bare face, and count from reactants that lie apart, so crowding changes them. A rate is the constant times each reactant's coverage, and a landing's is for one site at its dose's pressure. The bonds and the prefactor are rev-vdW-DF2's, and the prefactor goes with the electronic barrier at 300 °C. The lists of fastest steps rank only scissions, chosen transfers and desorption, and not additions or most other reverse steps, which may be faster.", "cycle": {"simulation": "rev-vdW-DF2's at 50 °C", "outcome": "unlimited growth, with solid SiO2 favoured", "its last cycle's balance for each Cu atom, to two figures, without traces but with side reactions, which an endless supply of gas can make huge": "2 Cu(P(CH3)3)(acac)(g) → Cu(s) + Cu(acac)2(g) + 2 P(CH3)3(g)", "route": "One closed route along that cycle's net flows, for one unit of Cu. Others run beside it, so its net reaction needn't be the balance. On balance this route takes up no SiH4.", "net": {"reaction": "2 Cu(P(CH3)3)(acac)(g) → Cu(s) + Cu(acac)2(g) + 2 P(CH3)3(g)", "electronic energy, and free energy at 200, 300 and 400 °C with each gas at 1 bar, in eV": {"rev-vdW-DF2": [0.54, -0.07, -0.18, -0.28], "r²SCAN+rVV10": [0.28, -0.33, -0.44, -0.55], "optB88-vdW": [0.55, -0.06, -0.17, -0.28], "RPBE": [0.63, 0.02, -0.09, -0.19]}, "agreement": "The functionals agree on the sign at 300 °C, where they differ by up to 0.35 eV, or 159% of its mean size.", "by_other_methods": {"about": "Enthalpy at 298 K, partly from measurement. The gases and the solid's free atoms are in each method, in Gaussians, with rev-vdW-DF2's vibrations. The atoms condense by their elements' measured enthalpies of sublimation (CRC Handbook, 2000), and a compound forms from its elements in rev-vdW-DF2. It has no spin–orbit coupling, whose lowering of a heavy atom would put deposition further downhill. No rate or simulation uses it. Against the tabulated enthalpies of 12 reductions of gaseous halides and oxides by H₂, the mean absolute error was 0.46 eV (20% of the mean size) in ωB97M-V, 0.55 (23%) in ωB97M(2) and 0.35 (15%) in CCSD(T). So ωB97M-V missed our pass mark (0.5 eV and 15%). On the 26 reactions by which the slabs' methods were checked, the mean absolute error was 0.72 eV (21% of the mean size) in ωB97M-V, 0.85 (25%) in ωB97M(2) and 0.32 (9.4%) in CCSD(T). On the 3 that burn ligands, the mean absolute error was 1.68 eV (2.7% of the mean size) in ωB97M-V, 1.68 (2.7%) in ωB97M(2) and 0.32 (2.1%) in CCSD(T) (on the 1 that gave a value). No scored case had Rh or Ir.", "enthalpy_at_25_°C_eV": {"ωB97M-V": 0.35, "ωB97M(2)": 1.18}}}, "doses": [{"dose": "Cu(P(CH3)3)(acac)", "sum": "2 Cu(P(CH3)3)(acac)(g) → Cu(s) + Cu(acac)2(g) + 2 P(CH3)3(g)", "steps": [{"step": "Cu(P(CH3)3)(acac)(g) → Cu(P(CH3)3)(acac)*", "times": "2", "rev-vdW-DF2": [-1.8, 0.0, 3.7, 3.7, 3.6], "r²SCAN+rVV10": [-2.34, 0.0, 3.7, 3.7, 3.6], "optB88-vdW": [-2.01, 0.0, 3.7, 3.7, 3.6], "RPBE": [0.26, 0.26, -4.7, -4.1, -3.6]}, {"step": "Cu(P(CH3)3)(acac)* → Cu(acac)* + P(CH3)3*", "times": "2", "rev-vdW-DF2": [-0.07, 0.37, 8.0, 8.7, 9.2], "r²SCAN+rVV10": [-0.1, 0.32, 8.6, 9.2, 9.6], "optB88-vdW": [0.0, 0.39, 7.8, 8.6, 9.1], "RPBE": [-0.36, 0.61, 5.4, 6.6, 7.4], "bonds_at_the_saddle": "Cu–P 2.53 Å", "log10_prefactor": 12.0}, {"step": "Cu(acac)* → Cu* + acac*", "rev-vdW-DF2": [0.57, 0.67, 5.7, 7.0, 7.8], "r²SCAN+rVV10": [0.52, 0.65, 5.9, 7.1, 7.9], "optB88-vdW": [0.53, 0.62, 6.3, 7.4, 8.2], "RPBE": [0.96, 1.08, 1.3, 3.3, 4.7], "bonds_at_the_saddle": "Cu–O 2.54 Å", "log10_prefactor": 12.8}, {"step": "Cu(acac)* + acac* → Cu(acac)2*", "rev-vdW-DF2": [0.04, 0.14, 10.9, 11.1, 11.3], "r²SCAN+rVV10": [0.05, 0.14, 10.8, 11.1, 11.3], "optB88-vdW": [-0.02, 0.09, 11.4, 11.6, 11.7], "RPBE": [0.54, 0.54, 7.2, 8.2, 9.0], "bonds_at_the_saddle": "Cu–O 2.41 Å", "log10_prefactor": 12.4}, {"step": "Cu(acac)2* → Cu(acac)2(g)", "rev-vdW-DF2": [1.55, 1.55, 1.6, 4.4, 6.4], "r²SCAN+rVV10": [2.0, 2.0, -3.2, 0.4, 2.9], "optB88-vdW": [1.8, 1.8, -1.0, 2.2, 4.5], "RPBE": [-0.94, 0.0, 13.0, 13.1, 13.1], "log10_prefactor": 18.0}, {"step": "P(CH3)3* → P(CH3)3(g)", "times": "2", "rev-vdW-DF2": [1.46, 1.46, 1.7, 4.2, 6.0], "r²SCAN+rVV10": [1.77, 1.77, -1.5, 1.5, 3.7], "optB88-vdW": [1.51, 1.51, 1.2, 3.8, 5.6], "RPBE": [0.48, 0.48, 12.2, 12.8, 13.1], "log10_prefactor": 17.1}, {"step": "Cu* → Cu(s)", "reaction_energy_eV": {"rev-vdW-DF2": -0.81, "r²SCAN+rVV10": -0.97, "optB88-vdW": -0.76, "RPBE": -0.7}}]}]}, "competing_reactions": {"fastest_steps_of_each_reactant_and_ligand": {"Cu(P(CH3)3)(acac)*": [{"step": "Cu(P(CH3)3)(acac)* → Cu(P(CH3)3)* + acac*", "rev-vdW-DF2": [0.33, 0.37, 9.1, 9.7, 10.2], "r²SCAN+rVV10": [0.28, 0.33, 9.5, 10.1, 10.5], "optB88-vdW": [0.36, 0.37, 9.0, 9.7, 10.2], "RPBE": [0.06, 0.37, 9.0, 9.7, 10.2], "bonds_at_the_saddle": "Cu–O 2.34 Å", "log10_prefactor": 13.0}, {"step": "Cu(P(CH3)3)(acac)* → Cu(acac)* + P(CH3)3*", "values": "as above"}, {"step": "Cu(P(CH3)3)(acac)* + H* → Cu(P(CH3)3)* + Hacac*", "note": "Its top isn't a converged saddle, but is held where a learned potential's was.", "rev-vdW-DF2": [0.24, 0.9, 4.6, 6.2, 7.4], "r²SCAN+rVV10": [0.56, 1.08, 2.7, 4.6, 6.0], "optB88-vdW": [0.27, 0.95, 4.1, 5.8, 7.0], "RPBE": [-0.36, 0.87, 4.9, 6.5, 7.6], "log10_prefactor": 14.2}, {"step": "Cu(P(CH3)3)(acac)* → Cu(P(CH3)3)(acac)(g)", "rev-vdW-DF2": [1.8, 1.8, -0.5, 2.7, 4.9], "r²SCAN+rVV10": [2.34, 2.34, -6.2, -2.0, 1.0], "optB88-vdW": [2.01, 2.01, -2.7, 0.9, 3.4], "RPBE": [-0.26, 0.0, 13.0, 13.1, 13.1], "log10_prefactor": 18.6}], "SiH4*": [{"step": "SiH4* → SiH3* + H*", "rev-vdW-DF2": [-0.46, 0.03, 13.0, 13.1, 13.1], "r²SCAN+rVV10": [-0.52, 0.01, 13.0, 13.1, 13.1], "optB88-vdW": [-0.45, 0.05, 13.0, 13.0, 13.1], "RPBE": [-0.47, 0.04, 13.0, 13.1, 13.1], "bonds_at_the_saddle": "Si–H 1.95 Å", "log10_prefactor": 13.3}, {"step": "SiH4* → SiH4(g)", "rev-vdW-DF2": [0.28, 0.28, 12.5, 12.9, 13.1], "r²SCAN+rVV10": [0.64, 0.64, 8.6, 9.7, 10.5], "optB88-vdW": [0.17, 0.17, 13.0, 13.1, 13.1], "RPBE": [-0.36, 0.0, 13.0, 13.1, 13.1], "log10_prefactor": 15.4}], "acac*": [{"step": "acac* → CH3C(O)CHC(CH2)O* + H*", "rev-vdW-DF2": [0.44, 1.16, 1.4, 3.2, 4.5], "r²SCAN+rVV10": [0.18, 1.05, 2.5, 4.1, 5.3], "optB88-vdW": [0.57, 1.29, -0.1, 2.0, 3.5], "RPBE": [0.95, 1.57, -3.0, -0.4, 1.4], "bonds_at_the_saddle": "C–H 1.68 Å", "log10_prefactor": 13.4}, {"step": "acac* → CH3C(CH)O* + CH3CO*", "rev-vdW-DF2": [1.1, 1.28, -0.8, 1.4, 3.1], "r²SCAN+rVV10": [1.03, 1.26, -0.6, 1.6, 3.2], "optB88-vdW": [1.2, 1.38, -1.9, 0.6, 2.3], "RPBE": [1.09, 1.5, -3.2, -0.5, 1.4], "bonds_at_the_saddle": "C–C 2.19 Å", "log10_prefactor": 12.7}], "P(CH3)3*": [{"step": "P(CH3)3* → P(CH3)3(g)", "values": "as above"}, {"step": "P(CH3)3* → P(CH3)2* + CH3*", "rev-vdW-DF2": [0.85, 1.66, -4.4, -1.4, 0.7], "r²SCAN+rVV10": [0.63, 1.66, -4.4, -1.4, 0.8], "optB88-vdW": [0.95, 1.71, -4.9, -1.8, 0.4], "RPBE": [1.01, 1.84, -6.2, -2.9, -0.5], "bonds_at_the_saddle": "C–P 2.58 Å", "log10_prefactor": 13.3}]}, "the_precursor_alone": {"about": "One dose and purge of the precursor on the clean face at 400 °C, in rev-vdW-DF2's simulation.", "gases_given_off_less_taken_up_per_nm2": {"Cu(P(CH3)3)(acac)(g)": -88, "P(CH3)3(g)": 88, "Cu(acac)2(g)": 38, "CH2CO(g)": 6.7, "Hacac(g)": 5.1, "H2O(g)": 2.6, "CH3CCH(g)": 2.4}, "left_on_each_nm2": {"CH3C(C)O*": 2.9, "CH2CC*": 1.2, "O*": 1.1, "CH3CC*": 0.084, "CH3C(CH)O*": 0.054}, "one_of_its_routes": "Cu(P(CH3)3)(acac)(g) → 1/2 Cu(s) + 1/2 Cu(acac)2(g) + P(CH3)3(g)", "steps": [{"step": "Cu(P(CH3)3)(acac)(g) → Cu(P(CH3)3)(acac)*", "values": "as above"}, {"step": "Cu(P(CH3)3)(acac)* → Cu(acac)* + P(CH3)3*", "values": "as above"}, {"step": "Cu(acac)* → Cu* + acac*", "times": "1/2", "values": "as above"}, {"step": "Cu(acac)* + acac* → Cu(acac)2*", "times": "1/2", "values": "as above"}, {"step": "Cu(acac)2* → Cu(acac)2(g)", "times": "1/2", "values": "as above"}, {"step": "P(CH3)3* → P(CH3)3(g)", "values": "as above"}, {"step": "Cu* → Cu(s)", "times": "1/2", "values": "as above"}]}, "by_thermodynamics": {"about": "Each reactant's most favourable overall reaction by itself or with the film, whatever its rate, among the calculated solids and this network's gases, by rev-vdW-DF2's free energy at 300 °C.", "Cu(P(CH3)3)(acac)": {"reaction": "2 Cu(s) + Cu(P(CH3)3)(acac)(g) → Cu3P(s) + 3 C(s) + CO2(g) + 4 CH4(g)", "electronic energy, and free energy at 200, 300 and 400 °C with each gas at 1 bar, in eV": {"rev-vdW-DF2": [-2.34, -4.97, -5.47, -5.94], "r²SCAN+rVV10": [-2.42, -5.05, -5.55, -6.03], "optB88-vdW": [-2.23, -4.86, -5.36, -5.83], "RPBE": [-2.19, -4.82, -5.31, -5.79]}, "agreement": "The functionals agree on the sign at 300 °C, where they differ by up to 0.24 eV, or 4% of its mean size."}, "SiH4": {"reaction": "15/4 Cu(s) + SiH4(g) → 1/4 Cu15Si4(s) + 2 H2(g)", "electronic energy, and free energy at 200, 300 and 400 °C with each gas at 1 bar, in eV": {"rev-vdW-DF2": [-0.49, -1.08, -1.19, -1.31], "r²SCAN+rVV10": [-0.6, -1.19, -1.3, -1.42], "optB88-vdW": [-0.25, -0.84, -0.95, -1.07], "RPBE": [-0.31, -0.9, -1.01, -1.13]}, "agreement": "The functionals agree on the sign at 300 °C, where they differ by up to 0.35 eV, or 31% of its mean size."}}, "decomposition_in_the_gas": {"method": "Single points in Gaussian bases in our DFT code, on PBE0-D3(BJ) structures, for the single steps that a search with the learned potential OrbMol-v2 found likeliest. Saddles have transition-state theory's rates, and bonds that break without one a ceiling, from rejoining at every collision. The rates are for 10 Pa of the vapour in 100 Pa of N2, and are forward ones alone, so less is lost where the products rejoin. Surfaces, chains and routes of several steps aren't counted, and can be far faster. Against 5 measured rates of silanes' and aluminium alkyls' eliminations at high pressure, the rates were off by a mean factor of 18.1 in ωB97M-V, 19.8 in PBE0-D3(BJ) and 86.0 in r²SCAN-D4. As free-energy barriers, in ωB97M-V, 8 differences between them of over 0.2 eV (0.68 on average) were 29% off, and 100% had the right sign. So ωB97M-V missed our pass mark (tenfold, with differences under 50% off and 85% right in sign). No transition metal's rate was checked, nor the slowing at low pressure. These rates aren't in the simulation.", "Cu(P(CH3)3)(acac)": {"fastest_at_400_°C": "Cu(P(CH3)3)(acac) → Cu(acac) + P(CH3)3", "log10 of a ceiling on the calculated channels' forward rate per second at 200, 300 and 400 °C": {"ωB97M-V": [-0.7, 2.6, 4.8], "PBE0-D3(BJ)": [-2.0, 1.4, 3.9], "r²SCAN-D4": [-4.5, -0.6, 2.1], "ωB97M(2)": [-3.0, 0.6, 3.1], "CCSD(T)": [-1.6, 1.8, 4.1]}}, "SiH4": {"fastest_at_400_°C": "SiH4 → SiH2 + H2", "doubts": ["This molecule is one of the check's. At 837 °C and high pressure, ωB97M-V's rate for single molecules is 7.4 times too slow."], "log10 of the calculated channels' forward rate per second at 200, 300 and 400 °C": {"ωB97M-V": [-13.9, -9.4, -6.3], "PBE0-D3(BJ)": [-14.8, -10.2, -6.9], "r²SCAN-D4": [-15.2, -10.5, -7.2], "ωB97M(2)": [-14.9, -10.2, -7.0], "CCSD(T)": [-14.4, -9.8, -6.7]}}}}, "simulated_growth": {"about": "Simulated every 25 °C. Growth is the metal's atoms a nm² in the last cycle, and counts from 0.15. It's unlimited, as in chemical vapour deposition, if it's over 30 or if a dose of the precursor by itself still deposits over a quarter as much after 200 to 1,900 s of it, on the shared steps, which lack any traps or routes that this cycle's add. That deposit may then still be changing, by tenfold or more. What one reactant deposits otherwise is named at about that share, and etching is a net loss of the metal. Such rates assume an endless supply of gas. Self-limited growth needn't be saturated, since the cycle may clear the residues that stop a reactant by itself. A window is where growth is self-limited, the metal's share of the deposit is within 9 at.% of the film's, the precursor doesn't go on depositing with its residues, and no foreign solid is named. One is named only if it's favoured at the end of every dose (in unlimited growth, of the precursor's), among the elements and the incomplete set of compounds, nearly all binary, that were calculated. The face also has to hold over one atom a nm² of each of its foreign elements, even if only in whole ligands, so a solid may be favoured within a window too. Of several, the one that gains most for each of its atoms is named, though another may be more stable. All four functionals put every checked deposition from a halide, a carbonyl or RuO4 too far uphill, by about half of its enthalpy's mean size, so a lack of growth, or etching, may be false even where they agree.", "doubt": "The precursor's carbon has no sink in the model's main runs, so any that stays shuts the face, and limits the growth by assumption. A lack of deposition by the precursor alone, or a window's upper end, is therefore no sign that it's stable. In the other limit, if its carbon can also become graphite with no barrier, which may be too easy, the precursor alone first goes on depositing at 50 °C in rev-vdW-DF2. Only bare C atoms and chains become graphite, so any other fragments can jam the face, and delay that by over 100 K. Growth counts as self-limited at 175 °C in optB88-vdW, though it's unlimited at a lower temperature. Only thresholds tell the two apart, so it may still rise in step with the dose. ", "rev-vdW-DF2": {"°C": [100, 150, 200, 250, 300, 350, 400], "Cu in a cycle": [18000, 65, 0.0052, 0, 0.018, 0, 0], "Cu from the precursor alone, with no sink for its carbon": [19000, 2100, 0.0054, 0, 0.014, 0.017, 0], "Cu from the precursor alone, if its residues can form solids, and its carbon graphite, with no barrier": [19000, 2100, 0.0055, 0, 0.014, 0.017, 0], "still_changing_in_the_last_cycle": "100 to 175, 325, 450 to 500, 550 and 600 to 625 °C", "earlier_cycles_that_did_grow_where_the_last_doesn't,_if_ten_or_more": {"175 °C": 55, "200 °C": 15, "325 °C": 13, "350 °C": 10}, "where_the_layer_swings_from_cycle_to_cycle_so_that_the_last_ones'_mean_is_given": "525 °C", "C left in broken ligands by its first dose": [0.78, 3.4, 10, 17, 17, 14, 13]}, "r²SCAN+rVV10": {"°C": [100, 150, 200, 250, 300, 350, 400], "Cu in a cycle": [1600, 11000, 0, 0, 0, 0, 0], "Cu from the precursor alone, with no sink for its carbon": [2600, 13000, 0, 0, 0, 0.0063, 0.011], "Cu from the precursor alone, if its residues can form solids, and its carbon graphite, with no barrier": [2600, 13000, 0, 0, 0, 0.01, 0.021], "still_changing_in_the_last_cycle": "50 to 200, 450 to 550 and 625 to 650 °C", "earlier_cycles_that_did_grow_where_the_last_doesn't,_if_ten_or_more": {"200 °C": 76, "225 °C": 17}, "C left in broken ligands by its first dose": [4.6, 7.6, 13, 12, 17, 17, 16]}, "optB88-vdW": {"°C": [100, 150, 200, 250, 300, 350, 400], "Cu in a cycle": [57000, 54000, 0.04, 0.025, 0.083, 0.029, 0], "Cu from the precursor alone, with no sink for its carbon": [56000, 74000, 0.02, 0.01, 0.029, 0.029, 0], "the same if its residues can form solids": [56000, 74000, 0.025, 0.017, 0.029, 0.062, 0.11], "Cu from the precursor alone, if its residues can form solids, and its carbon graphite, with no barrier": [56000, 74000, 0.025, 0.017, 0.029, 0.062, 0.12], "still_changing_in_the_last_cycle": "150 to 200, 300 to 350 and 450 to 525 °C", "earlier_cycles_that_did_grow_where_the_last_doesn't,_if_ten_or_more": {"200 °C": 52, "225 °C": 17, "300 °C": 33, "325 °C": 53, "350 °C": 30, "375 °C": 14}, "C left in broken ligands by its first dose": [0.081, 0.45, 4.9, 16, 17, 15, 12]}, "RPBE": {"°C": [100, 150, 200, 250, 300, 350, 400], "Cu in a cycle": [0, 0, 0, 0, 0, 0, 0], "Cu from the precursor alone, with no sink for its carbon": [0, 0, 0, 0, 0, 0, 0], "Cu from the precursor alone, if its residues can form solids, and its carbon graphite, with no barrier": [0, 0, 0, 0, 0, 0, 0], "C left in broken ligands by its first dose": [0, 0, 0, 0, 0, 0, 0], "at_400_°C_where_the_cycles_give_no_growth": {"left_on_each_nm2": {"Si*": 14}, "most_limiting_step": "Cu(P(CH3)3)(acac)* → Cu(P(CH3)3)* + acac*, in the dose and purge of Cu(P(CH3)3)(acac). Its barrier on the bare face is 0.37 eV. Made ten times faster both ways, it raises the growth a few cycles later from 5.8e-06 to 4.7e-05, the most of 24 tried that pile up no residue. Over the last 20 of 200 more cycles the mean growth is 4.7e-05 with that haste, and 5.8e-06 without."}}, "rev-vdW-DF2, if every adsorbate crowds every other": {"50 to 650 °C": "no growth of Cu, with solid Si favoured"}}, "one_simulated_cycle": {"about": "Cycle 100 of rev-vdW-DF2's simulation at 50 °C, on each nm². Only the largest amounts are given.", "doses": [{"dose": "Cu(P(CH3)3)(acac)", "gases_given_off_less_taken_up": {"Cu(P(CH3)3)(acac)(g)": -3400, "P(CH3)3(g)": 3400, "Cu(acac)2(g)": 1700}, "left_after_its_purge": {"Si*": 14, "acac*": 2.3, "P(CH3)3*": 0.19, "CH3C(O)CHC(CH2)O*": 0.1}}, {"dose": "SiH4", "gases_given_off_less_taken_up": {"P(CH3)3(g)": 0.048}, "left_after_its_purge": {"Si*": 14, "acac*": 2.3, "P(CH3)3*": 0.15, "CH3C(O)CHC(CH2)O*": 0.1}}]}, "simulated_window_up_to_400_°C": {"rev-vdW-DF2": "none", "r²SCAN+rVV10": "none", "optB88-vdW": "none", "RPBE": "none", "agreement": "No functional has one.", "rev-vdW-DF2, if every adsorbate crowds every other": "none", "self-limited growth, without the window's other conditions": {"rev-vdW-DF2": "none", "r²SCAN+rVV10": "none", "optB88-vdW": "175 °C", "RPBE": "none"}}}